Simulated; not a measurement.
{"formula": "MgGeAs2", "space_group": "I-42d", "property": "point defect", "of": {"defect": "Mg on Ge's site"}, "method": {"name": "HSE06 supercell at one k-point, with the atoms relaxed from where r²SCAN left them after a search in PBEsol, and corrected for its size, with r²SCAN's changes of energy in a larger supercell of 96 atoms", "program": "VASP 6.6.1, with our DFT code for the band gap and the permittivities, and pydefect 0.10.1 for the correction", "known_error": "This sort of defect wasn't checked systematically, but donors' levels deeper than 0.1 eV were 0.3 eV from measured ones on average, and anion vacancies' 0.5 eV; it binds localised holes less deeply than our study in r²SCAN, by up to 2 eV in the widest gaps; those tests had no larger supercell and no relaxation in the hybrid."}, "notes": ["Charges from 0 to −2 were calculated, in a supercell of 48 atoms whose images lie 10.9 Å apart. There, at one mean-value k-point, away from Γ, VASP relaxed nine defect structures with PBEsol, and then, with r²SCAN, the best at each charge that the defect held. A relaxation stops, often at its first step in the second functional, once it is predicted to gain under 4 meV more in the first or 8 meV in the second, and that gain is counted. One that runs out of steps may have up to 50 meV left. The size correction (after Kumagai and Oba) uses a static permittivity of 11.9 to 12.5 by axis.", "This Mg has no valence electron left to give once the defect's charge is −2, so at 0 the further holes are on the host's atoms, some of which may have formed a new bond. Only the nearest neighbours are listed, so longer bonds may be left out.", "The remaining notes are on the crystal's structure and ground state.", "The gap in r²SCAN is typically 20 to 30% too narrow, by our tests."], "caution": "Some of these results are doubtful; see the notes after them.", "structure": {"cell": {"a": 5.962, "c": 11.097}, "sites": [["Mg", "4a", 0, 0, 0], ["Ge", "4b", 0, 0, 0.5], ["As", "8d", 0.2752, 0.25, 0.125]], "relaxed_in": "r²SCAN", "starting_structure": "a calculated one from the Materials Project"}, "values": {"host_band_gap_eV": 1.53, "stable_charges": [0, -1, -2], "further_charges_may_be_stable": true, "transition_levels": [{"charges": "0/-1", "above_valence_band_eV": null, "below_conduction_band_eV": null}, {"charges": "-1/-2", "above_valence_band_eV": 0.45, "below_conduction_band_eV": 1.08}], "capture_of_a_carrier": {"charge_before": -1, "captures": "electron", "zero_phonon_line_eV": 1.08, "relaxation_energy_eV": 0.15, "mean_phonon_energy_meV": 29, "huang_rhys_factor": 5.3, "classical_barrier_to_nonradiative_capture_eV": 1.4, "emission_peak_if_radiative_eV": 0.93, "emission_width_at_300_K_eV": 0.22}}, "ground_state": {"method": "r²SCAN", "program": "our DFT code", "energy_above_hull_meV_per_atom": 8, "magnetic_order": "none"}, "notes_on_the_results": {"notes": ["VASP then relaxed the perfect cell and four of the defect's structures in HSE06, on the same lattice. The perfect cell's atoms moved by up to 0.02 Å, which gained 0.01 eV, and the defect's structures were given the same moves beforehand. The valence-band top is the perfect cell's highest level, moved by r²SCAN's step from its k-point to the true top. The gap of 1.53 eV is HSE06's by our DFT code on r²SCAN's structure, plus the 0.02 eV by which relaxing widened it at the cell's k-point.", "A carrier that is widely spread in r²SCAN isn't shown to be localised in the hybrid. In so small a cell its exchange with itself and the size correction then make its level too deep, so that isn't settled. In our tests such acceptors came out 0.15 to 0.35 eV deeper than measured.", "With r²SCAN, VASP also relaxed the states that are stable or nearly so in a larger supercell, of 96 atoms whose images lie 13.8 Å apart, and corrected them likewise. That changed their energies by +0.08 eV at −1 and −0.03 eV at −2. HSE06 wasn't run in that cell, and its energies at those charges are given the same changes. A still larger cell might move a level by up to as much again, either way.", "As the Fermi level rises through the gap, the defect's charge goes from 0 to −1, then −2. (0/−1) isn't settled, and came out 0.28 eV above the valence-band top and 1.25 eV below the conduction-band bottom. (−1/−2) lies 0.45 eV above the valence-band top and 1.08 eV below the conduction-band bottom. No positive state was found to be stable in the gap.", "Counting from the valence-band top, the study from r²SCAN's energies, in HSE06's gap of 1.51 eV on r²SCAN's structure, has (0/−1) not settled; (−1/−2) at 0.49 eV. That study's energy at a charge of −1 isn't plain r²SCAN's, whose self-interaction tends to spread a carrier. The trapped hole's energy is taken from its orbital, as calculated in the same structure without that carrier.", "At a charge of −2, it has 4 As at 2.55 Å, where Ge had 4 As at 2.43 Å. At a charge of −1, with one unpaired electron and 50% of the atoms' spin on two As, it has 4 As at 2.53 to 2.63 Å, where Ge had 4 As at 2.43 Å. At a charge of 0, it has 4 As at 2.47 to 2.66 Å, where Ge had 4 As at 2.43 Å, and lies 0.5 Å off the site, and 2 As atoms have moved 0.7 to 0.8 Å off their sites.", "The defect's own relaxation in HSE06 gained 0.04 eV at 0, 0.02 eV at −1 and 0.01 eV at −2. With self-interaction taken out, the study in r²SCAN traps a hole 0.49 eV from the valence-band top, at a charge of −1. Methods can differ by half an eV or more on such a carrier, even on one structure.", "At a charge of −1 the defect can capture an electron from the conduction-band bottom, which frees 1.08 eV. The atoms then move, by 1.9 amu^½ Å in mass-weighted distance, and give 0.15 eV to phonons, so the emission peaks at 0.93 eV. Of that relaxation, 0.04 eV is the correction for the cell's size, mostly for the ions' polarisation beyond it. The motion and its forces are only those within the cell. By the forces that set off that motion, the phonons' mean energy is 29 meV, and so the Huang–Rhys factor is 5.3. That makes the band 0.16 eV wide at half its height in the cold, and 0.22 eV at 300 K. The two states' parabolas cross 1.4 eV up, which is the classical barrier to capture without light. Any error in HSE06's gap passes into these energies. Stiff modes rule the phonons' mean energy, so the Huang–Rhys factor is a lower bound. In our one test, HSE06 put the emission of C in GaN 0.6 eV too low.", "No run was made at a positive charge, since the search stops where PBEsol shows no level of the defect's own for more holes, so such a state isn't ruled out."]}, "run_times": {"this_property": ["Our DFT code, r²SCAN single point (8 atoms, 75 k-points): 8 s on 4 vCPUs (AMD EPYC).", "Our DFT code, HSE06 single point with band energies (8 atoms, 75 k-points, bands at 5 k-points): 66 s on 16 vCPUs (AMD EPYC).", "Our DFT code, r²SCAN single point with band energies (8 atoms, 5×5×5 k-mesh, bands at 4 k-points): 11 s on 4 vCPUs (AMD EPYC).", "Our DFT code, r²SCAN DFPT Γ-point phonons, permittivity and Born charges with their ground state (8 atoms, 147 k-points, 8×8×8 k-mesh for the density and further k-points of its own for the field's response): 7.6 min on 4 vCPUs (Intel Xeon Platinum 8259CL).", "pydefect, finite-size charge corrections, 21 runs: 2 to 4 s each on 4 vCPUs, summing to 56 s.", "Its runs, timed or not, include those on the perfect crystal, and the semilocal search for the defect's structures."]}}